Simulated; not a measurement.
{"film": "amorphous Al₃O₃N", "guest": "Ta", "method": "Plane-wave PAW DFT in our DFT code, at Γ, in fixed periodic cells with one added atom of the guest. Many starts were proposed by a learned potential, and r²SCAN found every structure here, with a cutoff of 330 eV, coarse grids and a held total spin. Energies are single points at those structures, with a free spin and the program's search for lower electronic states, in r²SCAN, r²SCAN+rVV10 and PBEsol at 570 eV, and in HSE06 and DD-PBE0 at 510 eV. (The cutoffs are smooth, and the program's warnings quote their upper ends, 10% higher.) Another method may prefer another site, spin or path than r²SCAN's. DD-PBE0 is PBE0 with 1/ε∞ of exact exchange, here 0.31. A full shell with a wide gap was tested for a magnetic state only in r²SCAN. There is no spin–orbit coupling, and no thermal or zero-point term. A cell's highest filled and lowest empty Kohn–Sham levels are given where they lie at the guest, shifted for its images, which can put them outside the gap.", "cells": "The film is modelled by 6 periodic cells, with no surface, which were chosen from 12 for a low energy and a wide gap. First the learned potential PET-MAD-S 1.6 quenched them from the melt at a median rate of about 60 K/ps, with springs to keep hot anions from pairing. r²SCAN, in an earlier build of our DFT code, then aged each by keeping whichever of over 100 local disturbances lowered it, and r²SCAN+rVV10 relaxed it to zero stress. This record uses 2 of them.", "check_against_measurements": "We found no measured energy of solution or charge level to check these against. Ten ions' bonds in silica, two silicate glasses and As₂Se₃ were a mean of 3.7% from those in X-ray absorption, and mostly too long, which missed our mark of 3%. The measured ions have compensating charges nearby, which these lack, and six are in a glass of another composition.", "known_errors": "Cells scatter by a median 0.14 eV, and in 10 trials another seed's first search moved the stablest energy by a mean of 0.15 eV (each about 6% of a typical one), and at worst by 0.65 eV. In cells four times as large, 9 energies at charge +1 moved by a mean of 0.02 eV (about 1%), 16 at +2 by 0.10 eV (2%), and 10 at higher charges by 0.25 eV (5%), and at worst by 0.53 eV. About a tenth of charged sites have a potential that is centred away from the guest, and can be further off. VASP's r²SCAN, at the same structures, differed from 21 energies of solution by a mean of 0.04 eV (1.5%). A search twice as hard found a site over 0.1 eV lower for 16 of 81 charges, and ended that much higher for 3. Real films have rarer and deeper sites, and other defects, than a few small cells do, and their density may differ.", "film_alone": {"atoms_in_a_cell": {"Al": 48, "N": 16, "O": 48}, "density_g_per_cm3": 3.19, "r²SCAN_permittivity_at_Γ_as_a_median_of_three_cells": {"static": 8.93, "optical": 3.19}, "gap_at_Γ_eV": {"r²SCAN": 3.8, "r²SCAN+rVV10": 3.74, "PBEsol": 3.14, "HSE06": 4.7, "DD-PBE0": 5.99}}, "definitions": "An energy of solution is that of moving one atom from its own crystal (bcc Ta, relaxed in each semilocal method on a dense mesh), or from the vacuum, to the lowest site found in a cell. Any electrons go to or from the middle of that method's gap. A real contact sets another Fermi level, and each eV higher adds the charge × 1 eV, so a negative energy needn't mean that the metal dissolves. A charge is the whole cell's, and needn't be the guest's oxidation state. Its images are corrected by Kumagai and Oba's scheme. Charges from 0 to +4 were tried. A learned potential relaxed over 100 starts in a cell, in its voids and its bonds, and at each charge r²SCAN relaxed the lowest few and some others. The guest replaces no atom, so a slow reaction with the film could end lower. A charge has values only if r²SCAN leaves no loose electron, hole or spin in the film in at least half of the cells, though the film's own bonds may take up or give a pair of electrons. A level under 0 or over the gap lies in a band. Two of the film's atoms count as bonded up to 0.33 Å over their covalent radii's sum, unless both are Si, Ge, B or P and they share two or more N, O or C neighbours. A bond is listed as broken or made only if their distance also changes by over 0.5 Å, and a metal's contacts with metals, Si or Ge aren't listed.", "stablest_charge_at_mid-gap": {"r²SCAN": "+3", "r²SCAN+rVV10": "+3", "PBEsol": "+3", "HSE06": "+3", "DD-PBE0": "+3"}, "its_mean_energy_of_solution_eV": {"from_its_crystal": {"r²SCAN": 1.25, "r²SCAN+rVV10": 1.02, "PBEsol": 1.07}, "from_the_free_atom": {"r²SCAN": -6.66, "r²SCAN+rVV10": -7.29, "PBEsol": -7.86, "HSE06": -6.97, "DD-PBE0": -7.2}}, "references'_moments_μB": {"the_free_atom": 3.0}, "mean_charge_levels_over_the_valence_edge_eV": {"r²SCAN": {"+4/+3": 1.5, "+3/+2": 2.75, "+2/0": 2.79}, "r²SCAN+rVV10": {"+4/+3": 1.49, "+3/+2": 2.74, "+2/0": 2.78}, "PBEsol": {"+4/+3": 1.27, "+3/+2": 2.38, "+2/+1": 2.44, "+1/0": 2.54}, "HSE06": {"+4/+3": 2.16, "+3/+2": 3.42, "+2/0": 3.45}, "DD-PBE0": {"+4/+3": 2.87, "+3/+2": 4.15, "+2/0": 4.18}}, "methods_agree_on": {"the_stablest_charge": true, "the_sign_from_its_crystal": true, "the_sign_from_the_free_atom": true}, "by_charge": {"0": {"mean_from_its_crystal_eV": {"r²SCAN": 3.87, "r²SCAN+rVV10": 3.72, "PBEsol": 3.71}, "mean_from_the_free_atom_eV": {"r²SCAN": -4.05, "r²SCAN+rVV10": -4.59, "PBEsol": -5.22, "HSE06": -3.7, "DD-PBE0": -3.68}, "r²SCAN_lowest_sites": {"cell 1": {"from_its_crystal_eV": 3.25, "film's_bonds_changed": {"broken": {"Al–O": 7, "Al–N": 3}, "made": {"Al–O": 6}}, "neighbours_Å": "O 1.96, N 2.13, N 2.25, O 2.40, Al 2.63, Al 2.70, O 2.70, Al 3.31", "guest's_Bader_charge_e": 0.72, "cell's_moment_μB": 1.0, "guest's_Hirshfeld_moment_μB": 0.55, "highest_filled_level": {"over_the_film's_valence_edge_eV": 2.46, "share_on_the_guest": 0.38}, "lowest_empty_level": {"over_the_film's_valence_edge_eV": 3.63, "share_on_the_guest": 0.41}, "atoms_within_3.6_Å_of_the_guest_xyz": "O 0.70 0.31 1.80; N -1.51 1.50 0.19; N 1.90 -0.39 -1.14; O 1.03 2.08 -0.62; Al 0.54 -2.36 1.04; Al -1.95 -1.86 -0.25; O -0.45 0.35 -2.64; Al -0.70 2.84 -0.77; Al 2.58 1.29 -0.99; Al 1.20 -0.49 -2.78; Al -1.73 1.83 1.99; Al -2.01 -1.27 2.30; Al 2.20 1.15 2.19; O 2.40 -1.96 1.23; Al 3.02 -1.63 -0.41; O 3.25 1.20 0.66; Al -2.32 -0.01 -2.69; O -0.74 -2.60 2.33"}, "cell 2": {"from_its_crystal_eV": 4.49, "film's_bonds_changed": {"broken": {"Al–O": 9, "Al–N": 1}, "made": {"Al–O": 10}}, "neighbours_Å": "O 2.00, O 2.04, O 2.16, N 2.27, Al 2.52", "guest's_Bader_charge_e": 0.27, "cell's_moment_μB": 1.0, "guest's_Hirshfeld_moment_μB": 0.67, "highest_filled_level": {"over_the_film's_valence_edge_eV": 2.33, "share_on_the_guest": 0.27}, "lowest_empty_level": {"over_the_film's_valence_edge_eV": 3.61, "share_on_the_guest": 0.47}, "atoms_within_3.6_Å_of_the_guest_xyz": "O -0.47 -0.39 -1.91; O 0.54 1.83 0.71; O -1.07 -1.82 0.49; N -1.94 0.69 0.95; Al 2.20 -1.13 0.47; Al 1.47 -1.32 -1.88; Al -2.60 -1.00 0.75; Al 1.96 1.33 1.70; Al -1.96 -1.37 -2.09; O -0.50 -0.48 3.20; Al -1.66 0.81 2.76; O -3.22 -0.81 -0.90; Al -0.85 -3.39 -0.29; Al 0.47 3.54 0.32"}}}, "+1": {"mean_from_its_crystal_eV": {"r²SCAN": 3.0, "r²SCAN+rVV10": 2.81, "PBEsol": 2.75}, "mean_from_the_free_atom_eV": {"r²SCAN": -4.92, "r²SCAN+rVV10": -5.49, "PBEsol": -6.18, "HSE06": -4.78, "DD-PBE0": -4.83}, "r²SCAN_lowest_sites": {"cell 1": {"from_its_crystal_eV": 2.48, "charge_correction_in_that_eV": 0.16, "film's_bonds_changed": {"broken": {"Al–O": 6, "Al–N": 3}, "made": {"Al–O": 6}}, "neighbours_Å": "O 1.94, N 2.06, N 2.21, O 2.33, O 2.59, Al 2.74, Al 2.81", "guest's_Bader_charge_e": 1.29, "cell's_moment_μB": 2.0, "guest's_Hirshfeld_moment_μB": 1.13, "highest_filled_level": {"over_the_film's_valence_edge_eV": 1.63, "share_on_the_guest": 0.51}, "lowest_empty_level": {"over_the_film's_valence_edge_eV": 2.89, "share_on_the_guest": 0.4}, "atoms_within_3.6_Å_of_the_guest_xyz": "O 0.76 0.16 1.77; N -1.49 1.40 0.26; N 1.88 -0.45 -1.06; O 1.03 2.02 -0.56; O -0.44 0.28 -2.54; Al 0.53 -2.41 1.18; Al -1.94 -2.02 -0.16; Al -0.71 2.81 -0.69; Al 2.59 1.23 -0.93; Al 1.21 -0.56 -2.72; Al -1.72 1.75 2.08; Al 2.21 1.06 2.25; O 2.36 -2.01 1.29; Al 3.03 -1.69 -0.34; Al -2.32 -0.09 -2.62; O 3.26 1.13 0.71; Al -2.08 -1.38 2.49"}, "cell 2": {"from_its_crystal_eV": 3.52, "charge_correction_in_that_eV": 0.3, "film's_bonds_changed": {"broken": {"Al–O": 5, "Al–N": 1}, "made": {"Al–O": 8, "Al–N": 1}}, "neighbours_Å": "O 1.95, O 2.17, O 2.19, N 2.27, Al 2.76, O 2.88", "guest's_Bader_charge_e": 0.82, "cell's_moment_μB": 0, "highest_filled_level": {"over_the_film's_valence_edge_eV": 2.43, "share_on_the_guest": 0.5}, "atoms_within_3.6_Å_of_the_guest_xyz": "O -1.88 0.01 0.51; O 0.91 1.53 -1.24; O 1.62 -0.85 -1.21; N -0.35 -2.23 0.24; Al -0.70 2.15 -1.51; Al 0.71 1.33 2.31; Al 0.86 -1.99 1.77; O -1.14 2.64 0.18; Al 0.87 -2.48 -1.20; Al -1.96 -1.57 1.55; O -0.51 -1.15 2.73; Al 2.20 0.61 -2.05; O -2.46 -0.90 -2.04; Al -3.47 -0.37 -0.41; O 2.13 -2.78 0.56"}}}, "+2": {"mean_from_its_crystal_eV": {"r²SCAN": 2.1, "r²SCAN+rVV10": 1.89, "PBEsol": 1.88}, "mean_from_the_free_atom_eV": {"r²SCAN": -5.82, "r²SCAN+rVV10": -6.42, "PBEsol": -7.05, "HSE06": -5.9, "DD-PBE0": -6.05}, "r²SCAN_lowest_sites": {"cell 1": {"from_its_crystal_eV": 1.51, "charge_correction_in_that_eV": 0.44, "film's_bonds_changed": {"broken": {"Al–N": 8, "Al–O": 14}, "made": {"Al–O": 13, "Al–N": 2}}, "neighbours_Å": "N 1.91, N 2.05, N 2.13, O 2.16, Al 2.81", "guest's_Bader_charge_e": 1.79, "cell's_moment_μB": 1.0, "guest's_Hirshfeld_moment_μB": 0.66, "highest_filled_level": {"over_the_film's_valence_edge_eV": 2.04, "share_on_the_guest": 0.55}, "atoms_within_3.6_Å_of_the_guest_xyz": "N -1.58 -1.01 -0.39; N 1.61 -1.13 0.54; N -0.09 1.61 1.39; O 1.58 1.22 -0.83; Al 2.51 -0.40 -1.01; Al 0.20 -0.95 -2.64; Al 1.17 2.67 0.56; Al -2.83 -0.49 0.90; Al 0.88 -2.69 1.32; Al 2.09 -0.79 2.32; Al -1.70 2.56 1.37; O 0.62 -1.71 2.87; Al -2.65 -0.97 -1.96; Al 1.21 2.49 -2.04; O -2.17 -1.10 2.47; N -3.09 1.35 1.07; O -1.47 -0.40 -3.26"}, "cell 2": {"from_its_crystal_eV": 2.68, "charge_correction_in_that_eV": 1.01, "film's_bonds_changed": {"broken": {"Al–O": 5, "Al–N": 1}, "made": {"Al–O": 7, "Al–N": 1}}, "neighbours_Å": "O 1.92, O 2.08, N 2.14, O 2.19, Al 2.81, O 2.94", "guest's_Bader_charge_e": 1.33, "cell's_moment_μB": 1.0, "guest's_Hirshfeld_moment_μB": 0.64, "highest_filled_level": {"over_the_film's_valence_edge_eV": 1.43, "share_on_the_guest": 0.53}, "atoms_within_3.6_Å_of_the_guest_xyz": "O -1.87 0.13 0.42; O 0.68 1.43 -1.34; N -0.30 -2.10 0.25; O 1.68 -0.80 -1.17; Al 0.73 1.38 2.34; Al 0.87 -1.98 1.82; Al 0.91 -2.41 -1.21; Al -1.99 -1.47 1.57; O -0.50 -1.07 2.69; Al -0.76 2.39 -1.58; O -1.16 2.73 0.13; Al 2.16 0.66 -2.06; O -2.46 -0.82 -2.06; O 2.14 -2.73 0.59; Al -3.50 -0.28 -0.45; O 0.05 -2.11 -2.90"}}}, "+3": {"mean_from_its_crystal_eV": {"r²SCAN": 1.25, "r²SCAN+rVV10": 1.02, "PBEsol": 1.07}, "mean_from_the_free_atom_eV": {"r²SCAN": -6.66, "r²SCAN+rVV10": -7.29, "PBEsol": -7.86, "HSE06": -6.97, "DD-PBE0": -7.2}, "r²SCAN_lowest_sites": {"cell 1": {"from_its_crystal_eV": 0.76, "charge_correction_in_that_eV": 1.2, "film's_bonds_changed": {"broken": {"Al–N": 8, "Al–O": 13}, "made": {"Al–O": 13, "Al–N": 2}}, "neighbours_Å": "N 1.87, N 1.89, O 2.06, N 2.14, Al 2.83", "cell's_moment_μB": 0, "highest_filled_level": {"over_the_film's_valence_edge_eV": 0.57, "share_on_the_guest": 0.23}, "atoms_within_3.6_Å_of_the_guest_xyz": "N 1.30 -1.15 0.70; N -1.69 -0.80 -0.25; O 1.35 1.25 -0.92; N -0.26 1.60 1.39; Al 0.07 -1.03 -2.64; Al 2.53 -0.20 -1.28; Al 0.97 2.73 0.59; Al 0.61 -2.74 1.42; Al -2.97 -0.48 1.04; Al 1.92 -0.84 2.45; Al -2.70 -0.92 -1.79; Al -1.89 2.52 1.42; Al 1.06 2.64 -2.06; O 0.49 -1.82 3.01; O -1.60 -0.40 -3.16"}, "cell 2": {"from_its_crystal_eV": 1.75, "charge_correction_in_that_eV": 1.74, "film's_bonds_changed": {"broken": {"Al–O": 7, "Al–N": 1}, "made": {"Al–O": 6}}, "neighbours_Å": "O 2.03, O 2.11, N 2.14, O 2.23, O 2.30, O 2.54", "guest's_Bader_charge_e": 2.04, "cell's_moment_μB": 2.0, "guest's_Hirshfeld_moment_μB": 1.39, "highest_filled_level": {"over_the_film's_valence_edge_eV": 1.75, "share_on_the_guest": 0.63}, "atoms_within_3.6_Å_of_the_guest_xyz": "O -1.85 0.76 0.32; O 1.48 0.04 1.50; N 0.51 -2.07 0.15; O 1.46 1.06 -1.31; O -0.12 2.27 0.32; O -1.60 -0.81 -1.80; Al 0.22 2.26 -1.46; Al 1.31 -1.76 1.84; O -0.31 -1.32 2.77; Al 1.75 -2.27 -1.23; Al -3.10 -0.34 -0.20; Al 1.45 1.45 2.55; Al -1.88 2.55 0.91; N -2.64 -2.03 0.47; O -0.88 1.84 -2.73; O 0.75 -2.00 -2.71; Al -1.90 -2.56 -1.42; Al -1.19 0.14 -3.29; O 3.15 -1.12 -1.07; Al -1.94 -1.96 2.26; Al 2.98 0.44 -1.91"}}}, "+4": {"mean_from_its_crystal_eV": {"r²SCAN": 1.65, "r²SCAN+rVV10": 1.39, "PBEsol": 1.37}, "mean_from_the_free_atom_eV": {"r²SCAN": -6.26, "r²SCAN+rVV10": -6.91, "PBEsol": -7.56, "HSE06": -6.77, "DD-PBE0": -7.08}, "r²SCAN_lowest_sites": {"cell 1": {"from_its_crystal_eV": 1.35, "charge_correction_in_that_eV": 2.39, "film's_bonds_changed": {"broken": {"Al–N": 8, "Al–O": 13}, "made": {"Al–O": 12, "Al–N": 2}}, "neighbours_Å": "N 1.86, N 1.88, O 2.01, N 2.06, Al 3.11", "guest's_Bader_charge_e": 2.42, "cell's_moment_μB": 1.0, "guest's_Hirshfeld_moment_μB": 0.29, "highest_filled_level": {"over_the_film's_valence_edge_eV": 0.3, "share_on_the_guest": 0.2}, "lowest_empty_level": {"over_the_film's_valence_edge_eV": 1.91, "share_on_the_guest": 0.19}, "atoms_within_3.6_Å_of_the_guest_xyz": "N 1.23 -1.19 0.74; N -1.68 -0.80 -0.26; O 1.30 0.89 -1.25; N -0.31 1.52 1.36; Al 0.85 2.75 0.62; Al 2.69 -0.27 -1.41; Al 0.06 -1.23 -2.86; Al 0.54 -2.79 1.39; Al -3.01 -0.56 1.01; Al 1.89 -0.96 2.48; Al -2.67 -0.99 -1.80; Al -1.99 2.44 1.36; Al 1.05 2.47 -2.15; O 2.58 2.27 0.70; O -1.56 -0.48 -3.18"}, "cell 2": {"from_its_crystal_eV": 1.95, "charge_correction_in_that_eV": 3.22, "film's_bonds_changed": {"broken": {"Al–O": 7, "Al–N": 1}, "made": {"Al–O": 6}}, "neighbours_Å": "O 1.94, O 2.08, N 2.08, O 2.14, O 2.30, O 2.31", "guest's_Bader_charge_e": 2.53, "cell's_moment_μB": 1.0, "guest's_Hirshfeld_moment_μB": 0.71, "highest_filled_level": {"over_the_film's_valence_edge_eV": 0.78, "share_on_the_guest": 0.61}, "lowest_empty_level": {"over_the_film's_valence_edge_eV": 1.84, "share_on_the_guest": 0.63}, "atoms_within_3.6_Å_of_the_guest_xyz": "O -1.73 0.68 0.56; O 1.44 0.12 1.49; N 0.58 -2.00 0.17; O 1.42 0.93 -1.30; O -0.09 2.28 0.30; O -1.34 -0.74 -1.72; Al 0.32 2.32 -1.44; Al 1.38 -1.69 1.88; Al -3.08 -0.33 -0.03; O -0.23 -1.28 2.82; Al 1.89 -2.26 -1.17; N -2.55 -2.01 0.53; Al -1.80 2.61 0.99; Al 1.52 1.50 2.60; O -0.80 1.88 -2.69; Al -1.79 -2.52 -1.37; O 0.89 -1.95 -2.63; Al -1.07 0.20 -3.27; Al -1.86 -1.92 2.32; O 3.26 -1.08 -1.01"}}}}, "doubts": ["The cells are too small for a higher charge, which may be stabler.", "Some of these results are doubtful; see the notes after them."], "notes_on_the_results": {"doubts": ["At charge +4, the cells' sites rank quite differently in PBEsol than in r²SCAN, so the mean there is probably too high, and its levels unsure."]}, "run_times": ["the guest's starting places, by geometry alone, 2 runs: 5 to 6 s each on 4 vCPUs (AMD EPYC 9755).", "relaxations with a learned potential, and not DFT, 20 runs (113 atoms): 7 to 25 s each on one shared H100.", "relaxations at each charge, in r²SCAN at the searches' cutoff, in our DFT code, 2 runs (113 atoms): 189 to 192 s each on one H100.", "single points in r²SCAN, then r²SCAN+rVV10, then PBEsol, with the search for lower states, in our DFT code, 12 runs (112 to 113 atoms): 37 to 330 s each on 8 vCPUs (AMD EPYC, AMD EPYC 9755).", "single points in HSE06, then DD-PBE0, with the search for lower states, in our DFT code, 2 runs (112 atoms): 12 to 13 s each on one H200.", "relaxations at each charge, in r²SCAN at the searches' cutoff, in our DFT code, 2 runs (113 atoms): 1,230 to 1,916 s each on 4 vCPUs (AMD EPYC 9755).", "single points in HSE06, then DD-PBE0, with the search for lower states, in our DFT code, 10 runs (113 atoms): 27 to 54 s each on one H100.", "relaxations of the film with the guest taken out, in r²SCAN at the searches' cutoff, in our DFT code, 2 runs (112 atoms): 548 to 807 s each on 4 vCPUs (AMD EPYC 9755).", "single points in r²SCAN, with the search for lower states, in our DFT code, 2 runs (112 atoms): 173 to 175 s each on 8 vCPUs (AMD EPYC 9755).", "the free atom in r²SCAN, in our DFT code (1 atoms): 185 s on 8 vCPUs (Intel Xeon).", "the free atom in r²SCAN+rVV10, in our DFT code (1 atoms): 312 s on 8 vCPUs (Intel Xeon).", "the free atom in PBEsol, in our DFT code (1 atoms): 91 s on 8 vCPUs (AMD EPYC).", "the free atom in HSE06, in our DFT code (1 atoms): 146 s on 8 vCPUs (AMD EPYC).", "the free atom in DD-PBE0, in our DFT code (1 atoms): 189 s on 8 vCPUs (AMD EPYC 9755).", "the guest's own crystal, relaxed in r²SCAN, in our DFT code (1 atoms): 25 s on 8 vCPUs (Intel Xeon).", "the guest's own crystal, relaxed in r²SCAN+rVV10, in our DFT code (1 atoms): 25 s on 8 vCPUs (Intel Xeon).", "the guest's own crystal, relaxed in PBEsol, in our DFT code (1 atoms): 19 s on 8 vCPUs (AMD EPYC)."]}